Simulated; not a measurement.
{"formula": "Cs2LiCo(CN)6", "space_group": "Fm-3m", "property": "large polarons", "method": {"name": "r²SCAN, by Fröhlich's model and Feynman's solution of it, from the band masses, the Born charges and the vibrations at Γ", "program": "dft", "known_error": "In our tests on six simple semiconductors and halides, the electrons' coupling lay within 20% of the value that follows from measurements in five (listed by Devreese, arXiv:cond-mat/0004497) and was half of it in CuCl (whose measured phonon we took from memory), and holes, edges of d or f bands and compounds of Pb, Bi or Po weren't tested."}, "notes": ["Masses are in electron masses, at the polar phonons' energy from each band edge, and α is the Fröhlich coupling. The model leaves out short-range forces, which can trap a carrier whatever its α.", "Here k is in the reciprocal vectors of the cell that is given.", "The remaining notes are on the crystal's structure and ground state.", "The gap in r²SCAN is typically 20 to 30% too narrow, by our tests.", "r²SCAN puts the magnetic metals Cr, Fe and Co too low in energy beside many of their compounds, so this crystal's energy above the hull may be too high."], "caution": "Some of these results are doubtful; see the notes after them.", "values": {"electron_frohlich_coupling": null, "electron_polaron_binding_meV": null, "electron_polaron_mass_m_e": null, "hole_frohlich_coupling": null, "hole_polaron_binding_meV": null, "hole_polaron_mass_m_e": null, "mean_longitudinal_polar_phonon_meV": null}, "structure": {"cell": {"a": 10.463}, "sites": [["Cs", "8c", 0.25, 0.25, 0.25], ["Li", "4a", 0, 0, 0], ["Co", "4b", 0.5, 0.5, 0.5], ["C", "24e", 0.3213, 0, 0], ["N", "24e", 0.2103, 0, 0]], "relaxed_in": "r²SCAN", "starting_structure": "a calculated one from the Materials Project"}, "ground_state": {"method": "r²SCAN", "program": "dft", "energy_above_hull_meV_per_atom": 49, "magnetic_order": "none"}, "notes_on_the_results": {"notes": ["A vibration at Γ is too near zero to tell whether the crystal would distort. It lies at 28i cm⁻¹, and its kinetic energy is 77% N and 23% C.", "ε∞ is 2.64. What follows is for the undistorted crystal, and leaves out any vibration that stays imaginary with the long wave's own field. By the others, 1/ε∞ − 1/ε₀, as a mean over directions, is 0.265. The longitudinal polar modes that screen most lie between 9 and 43 meV. One mean stands for them only roughly. Of all this, only ε∞ counts as a value.", "Electrons, at a point near k = (0.58, 0, 0): the conductivity mass is 6.9, and α uses ⟨√m⟩² = 7.0. Summed over the polar modes, α is 22.84, and with a mean phonon of 15 meV the length √(ħ/2mω) is 6.0 Å. The polaron is bound by 875 meV, and its mass is 37000. The polaron's binding and mass are unsure, since so strongly coupled a carrier may well trap itself and hop, which a large polaron's model doesn't describe. None of these numbers for the electrons counts as a value, since the crystal may distort.", "Holes, at X: the conductivity mass is 4.0, and α uses ⟨√m⟩² = 5.5, over 2 bands. Summed over the polar modes, α is 20.24, and with a mean phonon of 15 meV the length √(ħ/2mω) is 6.8 Å. The polaron is bound by 697 meV, and its mass is 26000. With the band's anisotropy, the coupling is taken to add to the polaron's mass as α = 24.48 would in a round band. The bands' mixing, which is left out, would make the polaron heavier. By direction and band, the masses run from about 2.2 to 210 or more, so one mass stands for them only roughly. The polaron's binding and mass are unsure, since so strongly coupled a carrier may well trap itself and hop, which a large polaron's model doesn't describe. None of these numbers for the holes counts as a value, since the crystal may distort."]}, "run_times": {"this_property": ["r²SCAN DFPT Γ-point phonons, permittivity and Born charges with their ground state (16 atoms, 3×3×3 k-mesh, further k-points of its own for the field's response): 17 s on 16 vCPUs (AMD EPYC).", "r²SCAN single point with band energies, 2 runs (16 atoms, 3×3×3 k-mesh): 4 s (bands at 1 k-point) and 12 s (bands at 50 k-points) on 4 vCPUs (AMD EPYC).", "r²SCAN single point with band energies (16 atoms, 3×3×3 k-mesh, bands at 56 k-points): 6 s on 16 vCPUs (AMD EPYC).", "Together these used 7.2 vCPU-minutes."]}}